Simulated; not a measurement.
{"formula": "Ba2ZnSbN", "space_group": "P2_1/m", "property": "phonon spectrum", "method": {"name": "harmonic phonons by finite displacements in r²SCAN+rVV10", "program": "The DFT code for the forces and phonopy 4.13 for the interpolation, with our own scripts for the force constants and sums", "known_error": "In our tests of r²SCAN on insulators without moments, the highest optical frequency at Γ, without any longitudinal shift, was typically 1.3% from the measured one (91 crystals) and the entropy at 298 K 1.2% (62), with nine in ten within about 6 and 4%, but one soft polar mode was 30% too low."}, "notes": ["The force constants are from frozen waves at 8 distinct wavevectors, on a superlattice that is at least 8 Å across.", "The LO–TO splitting is from Born charges and ε∞ found by perturbation theory with r²SCAN.", "The optical frequencies at Γ are without the shift of the longitudinal modes.", "On a superlattice under 10 Å across the displacements may be off by 5% or more, since it has few of the long waves on which they rest.", "The sums over the modes are given whether or not the crystal survives to each temperature, and leave out anharmonicity and thermal expansion.", "An instability between the calculated wavevectors could be missed, as could a weak one to a uniform strain.", "The Debye temperature is that of a Debye spectrum with the same mean frequency, and can lie far from the usual one, which rests on the sound waves.", "The dispersion's lines are in the reciprocal axes of the conventional cell, and run from Γ up to the wave that doubles the primitive cell. A point with * is interpolated, which is least sure for the lowest branches, and can make a real mode imaginary. At ζ = 0 the longitudinal modes have their shift for that direction. On a superlattice under 10 Å across, a low mode with * can be off by half or more, as one was in our test of HfVGe.", "Wavevectors q are in the reciprocal axes of the conventional cell.", "The values leave out spin–orbit coupling.", "The remaining notes are on the crystal's structure and ground state.", "Without spin–orbit coupling, a narrow gap in r²SCAN+rVV10 of a compound of Sb, Te, Hg or Tl can be too wide as well as too narrow."], "structure": {"cell": {"a": 7.335, "b": 4.35, "c": 9.362, "beta": 108.84}, "sites": [["Ba", "2e", 0.1893, 0.25, 0.3709], ["Ba", "2e", 0.201, 0.25, 0.9654], ["Zn", "2e", 0.5541, 0.25, 0.7582], ["Sb", "2e", 0.6644, 0.25, 0.3005], ["N", "2e", 0.8281, 0.25, 0.831]], "relaxed_in": "r²SCAN+rVV10", "starting_structure": "a calculated one from the Alexandria database"}, "values": {"has_imaginary_modes": false, "highest_frequency_cm-1": 614, "optical_frequencies_at_gamma_cm-1": [51, 60, 64, 65, 75, 75, 79, 82, 84, 89, 94, 105, 111, 113, 118, 129, 132, 174, 174, 189, 201, 207, 215, 255, 257, 556, 566], "highest_longitudinal_frequency_at_gamma_cm-1": 614, "frequencies_at_zone_boundary_cm-1": {"q = (0, 0, 1/2)": [29, 37, 41, 42, 58, 64, 67, 74, 76, 76, 82, 82, 86, 104, 104, 111, 114, 116, 134, 135, 174, 174, 189, 200, 211, 212, 282, 291, 565, 567], "q = (1/2, 0, 1/2)": [38, 39, 51, 57, 62, 62, 65, 70, 75, 77, 86, 89, 90, 99, 101, 109, 120, 121, 127, 127, 174, 174, 190, 201, 209, 215, 260, 265, 584, 588], "q = (1/2, 0, 0)": [38, 44, 45, 49, 58, 65, 66, 69, 74, 78, 88, 93, 93, 96, 99, 110, 114, 119, 127, 132, 173, 175, 190, 203, 212, 212, 245, 270, 585, 594], "q = (1/2, 1/2, 1/2)": [62, 62, 66, 66, 69, 69, 76, 76, 83, 83, 94, 94, 100, 100, 102, 102, 105, 105, 129, 129, 179, 179, 193, 193, 203, 203, 280, 280, 555, 555], "q = (0, 1/2, 0)": [63, 63, 70, 70, 74, 74, 79, 79, 86, 86, 94, 94, 97, 97, 104, 104, 106, 106, 122, 122, 177, 177, 193, 193, 201, 201, 289, 289, 559, 559], "q = (1/2, 1/2, 0)": [63, 63, 65, 65, 72, 72, 80, 80, 85, 85, 86, 86, 97, 97, 103, 103, 107, 107, 132, 132, 179, 179, 193, 193, 202, 202, 279, 279, 556, 556], "q = (0, 1/2, 1/2)": [64, 64, 69, 69, 74, 74, 83, 83, 83, 83, 92, 92, 97, 97, 101, 101, 109, 109, 124, 124, 177, 177, 192, 192, 200, 200, 293, 293, 559, 559]}, "dispersion_cm-1": {"(ζ, 0, 0)": {"ζ = 0": [0, 0, 0, 51, 60, 64, 65, 75, 75, 79, 82, 84, 89, 94, 111, 112, 118, 129, 132, 133, 174, 174, 189, 203, 207, 215, 256, 257, 566, 614], "ζ = 1/4*": [23, 24, 44, 57, 58, 59, 66, 69, 71, 79, 81, 89, 90, 96, 110, 111, 118, 124, 126, 135, 173, 174, 190, 203, 209, 215, 250, 265, 572, 607], "ζ = 1/2": [38, 44, 45, 49, 58, 65, 66, 69, 74, 78, 88, 93, 93, 96, 99, 110, 114, 119, 127, 132, 173, 175, 190, 203, 212, 212, 245, 270, 585, 594]}, "(0, ζ, 0)": {"ζ = 0": [0, 0, 0, 51, 60, 64, 65, 75, 75, 79, 82, 89, 94, 102, 105, 111, 113, 118, 129, 132, 174, 179, 189, 201, 215, 255, 257, 287, 556, 566], "ζ = 1/4*": [41, 47, 55, 65, 66, 68, 74, 78, 79, 85, 86, 91, 93, 96, 108, 111, 114, 115, 122, 124, 177, 178, 191, 194, 224, 225, 260, 294, 557, 562], "ζ = 1/2": [63, 63, 70, 70, 74, 74, 79, 79, 86, 86, 94, 94, 97, 97, 104, 104, 106, 106, 122, 122, 177, 177, 193, 193, 201, 201, 289, 289, 559, 559]}, "(0, 0, ζ)": {"ζ = 0": [0, 0, 0, 51, 60, 64, 65, 75, 75, 79, 82, 84, 94, 98, 111, 111, 118, 121, 130, 132, 174, 174, 189, 201, 207, 215, 257, 310, 566, 566], "ζ = 1/4*": [18, 21, 32, 48, 53, 67, 67, 76, 76, 79, 82, 86, 86, 100, 109, 112, 116, 117, 132, 134, 174, 174, 189, 201, 208, 214, 266, 304, 565, 567], "ζ = 1/2": [29, 37, 41, 42, 58, 64, 67, 74, 76, 76, 82, 82, 86, 104, 104, 111, 114, 116, 134, 135, 174, 174, 189, 200, 211, 212, 282, 291, 565, 567]}}, "density_of_states": {"bin_width_cm-1": 40, "percent_of_modes": [2, 27, 32, 6, 13, 6, 5, 2, 0, 0, 0, 0, 0, 3, 4, 0]}, "mean_frequency_cm-1": 152, "mean_frequency_by_element_cm-1": {"Ba": 87, "Zn": 158, "Sb": 101, "N": 329}, "debye_temperature_of_the_mean_frequency_K": 292, "widest_gap_cm-1": 244, "branch_groups": [{"branches": 20, "range_cm-1": [0, 136], "kinetic_energy_percent": {"Ba": 58, "Sb": 25, "Zn": 14}}, {"branches": 2, "range_cm-1": [173, 181], "kinetic_energy_percent": {"Zn": 71, "Sb": 22}}, {"branches": 6, "range_cm-1": [188, 311], "kinetic_energy_percent": {"N": 63, "Zn": 26}}, {"branches": 2, "range_cm-1": [555, 614], "kinetic_energy_percent": {"N": 90, "Zn": 10}}], "zero_point_energy_meV_per_atom": 28.3, "vibrational_free_energy_meV_per_atom": {"50 K": 27, "100 K": 21, "200 K": -3, "298 K": -39, "600 K": -192, "1000 K": -453}, "vibrational_entropy_J_per_K_mol_atoms": {"50 K": 6.3, "100 K": 16.4, "200 K": 30.3, "298 K": 39.4, "600 K": 56.2, "1000 K": 68.8}, "isochoric_heat_capacity_J_per_K_mol_atoms": {"50 K": 10.9, "100 K": 17.8, "200 K": 22.0, "298 K": 23.4, "600 K": 24.5, "1000 K": 24.8}, "isochoric_specific_heat_at_298_K_J_per_g_K": 0.246, "mean_on_site_force_constant_N_per_m": {"Ba": 70, "Zn": 128, "Sb": 87, "N": 111}, "rms_displacement_along_one_axis_at_298_K_Å": {"Ba": 0.103, "Zn": 0.103, "Sb": 0.1, "N": 0.117}, "rms_displacement_along_one_axis_at_0_K_Å": {"Ba": 0.04, "Zn": 0.046, "Sb": 0.04, "N": 0.07}, "rms_displacement_by_axis_at_298_K_Å": {"Ba": {"a": 0.101, "b": 0.106, "c": 0.103}, "Zn": {"a": 0.094, "b": 0.099, "c": 0.117}, "Sb": {"a": 0.096, "b": 0.09, "c": 0.114}, "N": {"a": 0.1, "b": 0.116, "c": 0.139}}}, "ground_state": {"method": "r²SCAN+rVV10", "program": "dft", "energy_above_hull_meV_per_atom": 0, "magnetic_order": "none"}, "notes_on_the_results": {"notes": ["The zone's boundary is listed only where a wave doubles the cell. The softest mode there has 56% of its kinetic energy on Ba, 25% on Sb and 15% on Zn, and moves the atoms mostly along a."]}, "run_times": {"this_property": ["r²SCAN+rVV10 single point, 83 runs: from 12 s (10 atoms, 256 k-points) to 72 s (20 atoms, 128 k-points) on 16 vCPUs, summing to 59 min.", "r²SCAN DFPT permittivity and Born charges with their ground state (10 atoms, 140 k-points, further k-points of its own for the field's response): 2.6 min on 16 vCPUs (AMD EPYC).", "phonopy, phonon spectrum and thermal properties from given force constants (10 atoms): 3 s on 4 vCPUs (AMD EPYC).", "phonopy, phonon density of states from given force constants (10 atoms): 2 s on 4 vCPUs (AMD EPYC).", "phonopy, phonon dispersion from given force constants (10 atoms): 1 s on 4 vCPUs (AMD EPYC).", "Together these used 16 vCPU-hours."]}}